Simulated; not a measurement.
{"fragment": "H", "formula": "H", "covered_by": "hfac*, 4 in the cell, or 2.2 a nm²", "abbreviations": {"hfac": "hexafluoroacetylacetonate, C5HO2F6"}, "face": "Rh(211)", "about": "Part of a network of reactions for the thermal atomic layer deposition of Rh on itself. The slab was cut from the crystal at rev-vdW-DF2's lattice (a = 3.811 Å), and is 8.4 Å thick, with its lowest 50% of atoms held. It has (111) terraces three atoms wide, between (100) steps. In rev-vdW-DF2's tests of this slab with Cl, CO and an adatom, a finer k-mesh than the energies' moved an energy of adsorption by up to 0.02 eV (1.3%), a wider cell (where the site was the same) by 0.006 eV (0.4%), and more held layers by 0.03 eV (1.7%), where the percentages are of those energies' mean size. The clean slab has no moment in rev-vdW-DF2, but r²SCAN+rVV10 has a magnetic state that is 2 meV an atom lower, which isn't used.", "method": "Plane-wave PAW DFT in our DFT code. rev-vdW-DF2 made the structures and vibrations, from starts that learned potentials proposed, and r²SCAN+rVV10, optB88-vdW and RPBE are single points on those structures. optB88-vdW is close kin to rev-vdW-DF2, so their agreement shows little. RPBE has no dispersion, so it binds large fragments too weakly, to the slab and to each other. A star marks what is adsorbed. Energies are electronic, with no zero-point energy unless they say so. PET-MAD ran with D3 dispersion. The slab is Rh120, with its lowest 60 atoms held, in a cell of 1.78 nm² by 27.5 Å, with a dipole correction. Its k-mesh is 2×2 shifted for structures and 2×2 shifted for energies, which are extrapolated from a Gaussian smearing of 0.2 eV. Each energy had a search for lower electronic states. rev-vdW-DF2's also tested for a magnet, and the other methods have spin only where it found one. In a bond or a structure the slab's atoms are marked (s) and the layer's (l), and z is from the slab's highest atom under the layer alone. Atoms count as bonded within 1.22 times the sum of their covalent radii plus 0.1 Å, and hollows of different stacking aren't told apart. Wavenumbers are with the slab held still, so by the reduced mass the stretch of a bond to one of its atoms is too low, by up to about half where that atom is much the lighter. The layer is held still too, so the stretch of a heavy atom's bond to one of its light atoms can be several times too low. The layer's copies are spectators, and whatever the equation names is added to them. Every structure has that same count, which stay whole on the slab but are arranged anew, and its energy is taken against the layer alone, as its own search arranged it, which needn't be the lowest way. What is added can squeeze the spectators into the rest of a small cell, which can cost more than on a wide face at this coverage. Only a metal atom that is added, bare or in a complex, may bond to spectators, and not if one of its ligands is their like. Any other bond to one counts as another species, and so as another step. Whether such a layer would form, or last at a process's temperature, isn't tested here.", "the_layer_alone_in_rev-vdW-DF2": {"copies_by_their_bonds": {"C to 1 Rh (×2); O to 1 Rh (×2)": 4}}, "known_errors": ["Against 9 binding energies of H, O and small molecules on Ru, Rh and Ir, derived from measurements, the mean absolute error was 0.33 eV (29% of the mean size) in rev-vdW-DF2, 0.49 (43%) in r²SCAN+rVV10, 0.33 (29%) in optB88-vdW and 0.29 (25%) in RPBE. In rev-vdW-DF2, all of them were too strong. RPBE's error is mostly that of NH₃ and two alkanes, which it binds too weakly or not at all. In rev-vdW-DF2, 7 differences between them of over 0.2 eV (0.61 on average) were 25% off, and 100% had the right sign. So rev-vdW-DF2 missed our pass mark (0.2 eV and 25%, with differences under 50% off and 85% right in sign). Trends between faces are barely tested. No measured case had a halogen, a precursor or a large ligand, or was on Mo or a compound.", "That check is of clean faces. Among spectators only two values were checked, water's binding among O on Ru and CO's barrier to burning among O on Rh (with 0.44 of a layer, against the measured 0.5), and the mean absolute error was 0.18 eV (20% of the mean size) in rev-vdW-DF2, 0.33 (37%) in r²SCAN+rVV10, 0.18 (21%) in optB88-vdW and 0.27 (30%) in RPBE. These are too few for a pass.", "A lower arrangement may exist. A fragment that is no step's reactant has seldom had such a start.", "Of 161 random states and tops on covered faces, a search twice as long from another seed found one lower by over 0.1 eV for 29 (18%), by 1.12 eV at most, and only a higher one for 25. It found one for 1 of the 2 that had none.", "In 14 random cases with no spin in the narrower cells, VASP's r²SCAN+rVV10 gave the saddles' heights over their two ends within 0.008 eV of this program's on average (1.0% of their mean size), and 0.04 eV at worst."], "search": "The learned potential PET-MAD relaxed 66 starts, and then 32 changes to the lowest. Some were set aside, as it bonded to a spectator (4 starts); a spectator broke up (1 start). Another learned potential relaxed the lowest again. DFT relaxed 4 of the proposed structures.", "reaction": "0.5 H2(g) → H*", "its_energy_eV": {"covered": {"rev-vdW-DF2": -0.45, "r²SCAN+rVV10": -0.55, "optB88-vdW": -0.4, "RPBE": -0.28, "range": "0.27 eV, 64% of their mean size (0.15 eV without RPBE)", "signs": "agree"}, "clean": {"rev-vdW-DF2": -0.56, "r²SCAN+rVV10": -0.68, "optB88-vdW": -0.52, "RPBE": -0.43}}, "rise_from_the_clean_face_eV": {"rev-vdW-DF2": 0.11, "r²SCAN+rVV10": 0.13, "optB88-vdW": 0.12, "RPBE": 0.15, "range": "0.04 eV, 31% of their mean size (0.02 eV without RPBE)", "signs": "agree"}, "in_rev-vdW-DF2": {"bonded": "H to 2 Rh", "bonded_on_the_clean_face": "H to 2 Rh", "bonds_to_the_slab_Å": {"H1–Rh(s)": [1.71, 1.78]}, "bader_charge_e": -0.1, "work_function_eV": {"the_layer_alone": 5.88, "with_it": 5.89}, "wavenumbers_cm-1": "299 1002 1335", "to_the_nearest_spectators_Å": ["H1–C(l) 2.72", "H1–F(l) 2.79", "H1–O(l) 3.97"], "structure_Å": "H1 0.00 0.00 0.13; Rh(s) 0.48 0.29 -1.49; Rh(s) -1.78 -0.15 0.09; C(l) -1.72 0.91 2.03; F(l) 2.22 -0.55 1.74; O(l) -1.47 -3.17 2.03"}, "notes": ["Some of the clean face's values are from a cell of another width."], "run_times": ["a search for a fragment's layers with the learned potential PET-MAD (218 atoms): 7,872 s on 16 vCPUs (AMD EPYC).", "anneals by molecular dynamics, and relaxations with a learned potential, and not DFT (176 atoms): 128 s on one shared H100.", "relaxations with a learned potential, and not DFT, 2 runs (176 to 177 atoms): 2 to 5 s each on one shared H100.", "rev-vdW-DF2 relaxation of a slab in our DFT code, 9 runs (176 to 177 atoms): 335 to 904 s each on 16 vCPUs (AMD EPYC, Intel Xeon).", "rev-vdW-DF2 single point on a slab in our DFT code, with a search for lower electronic states, 6 runs (176 to 177 atoms): 103 to 3,297 s each on 16 vCPUs (AMD EPYC, Intel Xeon).", "a search for a fragment's poses with the learned potential PET-MAD (121 atoms): 96 s on 16 vCPUs (AMD EPYC).", "a search for a fragment's poses among spectators with the learned potential PET-MAD (177 atoms): 1,263 s on 16 vCPUs (AMD EPYC).", "r²SCAN+rVV10 single point on a slab in our DFT code, with a search for lower electronic states, 3 runs (176 to 177 atoms): 407 to 906 s each on 16 vCPUs (AMD EPYC, Intel Xeon).", "optB88-vdW single point on a slab in our DFT code, with a search for lower electronic states, 3 runs (176 to 177 atoms): 121 to 443 s each on 16 vCPUs (AMD EPYC, Intel Xeon).", "RPBE single point on a slab in our DFT code, with a search for lower electronic states, 3 runs (176 to 177 atoms): 96 to 148 s each on 16 vCPUs (AMD EPYC, Intel Xeon).", "rev-vdW-DF2 force constants of an adsorbate by finite differences in our DFT code (177 atoms): 368 s on 16 vCPUs (AMD EPYC)."]}